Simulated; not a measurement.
{"formula": "Rb2AuI8", "space_group": "C2/m", "property": "Bader charges", "method": {"name": "r²SCAN+rVV10, with Bader's analysis of the density", "program": "our DFT code", "known_error": "In our tests on over 100 crystals, our DFT code's and VASP's mean charges of an element differed by 0.01 e in the median, and by about 0.3 e at most, in perchlorates, where our DFT code's match a calculation with all the electrons."}, "notes": ["Sites are numbered by element in the order of the structure's list, and are given only where an element's atoms differ by 0.05 e or more.", "A Bader charge is not an oxidation state: in a salt it's usually smaller, and in an alloy it also counts how the atoms share the space.", "Our own script averages the atoms' charges, and gives any maximum of the density on a bond between two like atoms of a non-metal or metalloid to those atoms.", "Electrons between the atoms, as in an electride, count as an atom's unless the density has a maximum there.", "The values leave out spin–orbit coupling."], "caution": "The crystal's structure or ground state is in some doubt; see the notes after the results.", "values": {"mean_charges_e": {"Rb": 0.84, "Au": 0.13, "I": -0.23}, "charges_of_unlike_sites_e": {"I1": -0.1, "I2": -0.26, "I3": -0.57, "I4": 0.02}, "mean_basin_volumes_Å3": {"Rb": 30.2, "Au": 27.8, "I": 47.1}}, "structure": {"cell": {"a": 18.934, "b": 7.006, "c": 7.453, "beta": 101.16}, "sites": [["Rb", "4i", 0.2752, 0, 0.2387], ["Au", "2a", 0, 0, 0], ["I", "4i", 0.0787, 0, 0.3338], ["I", "4i", 0.1197, 0, 0.8578], ["I", "4i", 0.2921, 0, 0.7455], ["I", "4i", 0.4421, 0, 0.5911]], "relaxed_in": "r²SCAN+rVV10", "starting_structure": "a calculated one from the Alexandria database"}, "ground_state": {"method": "r²SCAN+rVV10", "program": "our DFT code", "energy_above_hull_meV_per_atom": 86, "magnetic_order": "none"}, "notes_on_the_results": {"notes": ["The basins leave out 4% of the cell, where the density is under 0.001 electrons per bohr³.", "The remaining notes are on the crystal's structure and ground state.", "In our runs, under 1% of the halogen-rich crystals that began from a measured structure were metals without moments. So the real crystal may distort, split its valences or take moments, and have a gap, though HSE06 seldom opened one in such a metal's own structure."]}, "run_times": {"this_property": ["Our DFT code, r²SCAN+rVV10 single point with Bader charges (11 atoms, 216 k-points): 14 s on 16 vCPUs (AMD EPYC)."]}}